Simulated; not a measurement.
{"formula": "NiAs2O4", "space_group": "P4_2/mbc", "property": "band gap", "method": {"name": "HSE06, without phonons or spin–orbit coupling", "program": "dft", "known_error": "In our tests on 44 magnetic insulators of 3d metals, HSE06 missed the measured gap, mostly an edge of absorption, by 0.7 eV on average, and was usually too wide."}, "notes": ["Excitations within a partly filled d shell can absorb light far below this gap.", "The remaining notes are on the crystal's structure and ground state.", "r²SCAN+U can choose the wrong magnetic order, or give one to a crystal that really has none."], "structure": {"cell": {"a": 8.263, "c": 5.642}, "sites": [["Ni", "4d", 0, 0.5, 0.25], ["As", "8h", 0.1709, 0.1848, 0], ["O", "8g", 0.1823, 0.6823, 0.25], ["O", "8h", 0.1368, 0.3917, 0]], "relaxed_in": "r²SCAN+U (U = 2.4 eV on Ni)", "starting_structure": "a calculated one from the Materials Project"}, "values": {"band_gap_eV": 3.97, "gap_type": "indirect", "valence_top_at": "M", "conduction_bottom_at": "Γ", "least_direct_gap_eV": 4.2, "least_direct_gap_at": "Γ", "sizes_of_the_largest_moments_within_atomic_spheres_μB": {"Ni": 1.71}}, "ground_state": {"method": "r²SCAN+U", "program": "dft", "energy_above_hull_meV_per_atom": 0, "band_gap_eV": 3.17, "magnetic_order": "antiferromagnetic"}, "run_times": {"this_property": ["HSE06 single point (28 atoms, 16 k-points, spin-polarised): 2.0 min on 16 vCPUs (Intel Xeon)."]}}